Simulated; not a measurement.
{"formula": "Fe2CrSi", "space_group": "Fm-3m", "property": "altermagnetism and spin splitting", "method": {"name": "r²SCAN", "program": "dft", "known_error": "Its classing of a given order agreed with a second analysis for all 137 antiferromagnets in our tests, so it is as sure as the calculated order and structure."}, "notes": ["The remaining notes are on the crystal's structure and ground state.", "r²SCAN puts the magnetic metals Cr, Fe and Co too low in energy beside many of their compounds, so one that has been made can seem unstable, most of all where that element is among its competing phases.", "In an intermetallic compound, boride, carbide or silicide of a transition metal, the gap in r²SCAN can be too wide as well as too narrow.", "r²SCAN can choose the wrong magnetic order, or give one to a crystal that really has none."], "structure": {"cell": {"a": 5.558}, "sites": [["Fe", "8c", 0.25, 0.25, 0.25], ["Cr", "4a", 0, 0, 0], ["Si", "4b", 0.5, 0.5, 0.5]], "relaxed_in": "r²SCAN", "starting_structure": "a calculated one from the Materials Cloud three-dimensional crystals database, as copied in the data set Massive Atomic Diversity"}, "values": {"is_altermagnet": false, "largest_spin_moment_within_a_sphere_μB": 2.0}, "ground_state": {"method": "r²SCAN", "program": "dft", "energy_above_hull_meV_per_atom": 123, "magnetic_order": "antiferromagnetic"}, "notes_on_the_results": {"notes": ["In the calculated order, spins are opposed in 2/3 of the Cr–Cr pairs at 3.93 Å and in none at 5.56 Å. The real crystal's pattern can be another.", "It isn't an altermagnet, since a translation takes one spin's atoms to the other's, which makes the two spins' bands the same at every k-point. None of the orders that were searched is one."]}}